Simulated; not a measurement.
{"title": "The residual resistivity of RuAl (CsCl type) with B between the sites, 2.8 for each 100 of all its sites", "composition, at.%": {"Ru": 48.6, "Al": 48.6, "B": 2.8}, "the perfect crystal": "RuAl (CsCl type), Pm-3m (221)", "series": ["The residual resistivity of RuAl (CsCl type) with B between the sites", "The residual resistivity of RuAl (CsCl type) with defects, about 3 for each 100 of all the crystal's sites", "The residual resistivity of conductors with B between the sites, about 3 for each 100 of all the crystal's sites"], "method": "The Kubo–Greenwood formula, summed by our own script on the levels and velocities of plane-wave PAW DFT in VASP 6.6.1, in r²SCAN, PBEsol and LDA, all on structures that PBEsol relaxed at 520 eV on 2×2×2 k-points. Each method has one self-consistent run on each cell, on 8 other inequivalent k-points, at 400 eV, with a Gaussian smearing of 0.1 eV and the PBE PAW datasets B, Al and Ru. The runs have no spin, and no moments were tried. A periodic cell conducts perfectly by itself, so each one's conductivity, as a mean over directions, was summed with an added scattering rate η of 0.1 to 0.5 eV (a Lorentzian's half width), and fitted to 1/(ρ + aη) + cη. The result is the cells' mean ρ, and the extrapolation is our own. The atoms are at rest, so it leaves out phonons, as well as grain boundaries, surfaces, spin–orbit coupling and localisation beyond the cell.", "structures found by": "Three supercells of different shapes each had 106 Ru and 106 Al sites. In each, 6 B atoms were put at random, but at least 2.45 Å apart, on images of one place. That place is the lowest that the learned potential PET-MAD found for a lone one, by relaxing it from 4 holes and points between neighbours. Each cell was shaken and relaxed on PET-MAD, and PBEsol then relaxed its atoms and its cell. The disorder is frozen in, and wasn't annealed. We didn't calculate whether the crystal would hold so much, or would hold it in this form, so a real film may instead have other defects, clusters or a second phase.", "our tests": "We compared about 680 of our results with about 3 defects for each 100 sites, in PBEsol, with the dilute limit by another method and program, which they needn't match exactly. In hosts with ample carriers, about 530 defects with no spin gave a median of 0.99 times that limit, with four fifths between 0.78 and 1.22 times, and all between 0.3 and 2.5. Another 70 weak scatterers, whose limit is under 5 µΩ·cm, gave 0.8 to 2.3 times, and 34 that were run with spin 0.2 to 1.9. In semimetals and other hosts with few carriers, 46 gave 0.1 to 3.3 times. That leaves out the cases that we call unresolved and ten whose guests lay in another place, and no larger amount was compared. The functionals share these errors, so their spread is no bound on them.", "lab check": "This method narrowly passed its lab check on crystals. r²SCAN (or PBEsol, for three with moments) was off by a factor of 1.32 on average, where our limit for passing is 1.35, against the measured residual resistivities of 21 crystals with 2 to 26% of vacancies or solutes. It gave 0.6 to 1.3 times the measured value, but 3.5 times for one nitride whose perfect crystal is unstable. It put in the right order all ten pairs that differ only in amount, and whose measured values differ by over 20%. None had interstitials or exchanged atoms, and none was of NiAl, TiN, Ru, Mo, Rh or Ir.", "results": {"r²SCAN": {"the residual resistivity, in µΩ·cm": 8.5, "the same from each cell alone, µΩ·cm": [8.5, 8.4, 8.6], "the same from η of 0.2 to 0.6 eV, µΩ·cm": 9.3, "the same for the perfect crystal, which should give zero, µΩ·cm": 0.2, "states at the Fermi level, per eV and atom": 0.69, "the perfect crystal's states there": 0.78}, "PBEsol": {"the residual resistivity, in µΩ·cm": 8.3, "the same from each cell alone, µΩ·cm": [8.2, 8.4, 8.3], "the same from η of 0.2 to 0.6 eV, µΩ·cm": 9.1, "the same for the perfect crystal, which should give zero, µΩ·cm": 0.2, "states at the Fermi level, per eV and atom": 0.72, "the perfect crystal's states there": 0.81}, "LDA": {"the residual resistivity, in µΩ·cm": 8.3, "the same from each cell alone, µΩ·cm": [8.1, 8.3, 8.3], "the same from η of 0.2 to 0.6 eV, µΩ·cm": 9.1, "the same for the perfect crystal, which should give zero, µΩ·cm": 0.2, "states at the Fermi level, per eV and atom": 0.72, "the perfect crystal's states there": 0.81}}, "the methods' range, as % of their mean": 2, "the resistivity over the number of defects for each 100 of all the sites, µΩ·cm": {"r²SCAN": 3.0, "PBEsol": 2.9, "LDA": 2.9}, "the relaxed cells, in PBEsol": {"density, g/cm³": 7.92, "the perfect crystal's density, g/cm³": 8.06, "swelling over the perfect crystal with as many sites, % by volume (unsure by 0.5 points or more)": 2.3, "a guest's mean number of host atoms within 1.25 times its distance from the second nearest": {"Al": 2.0, "Ru": 4.0}, "the largest principal strain of any cell against the perfect crystal, at equal volumes, % (unsure by up to 2 points)": 0.4, "rms move of the atoms from their sites, Å": 0.13, "shortest and typical distance from an atom of the first element to the nearest of the second, Å": {"B–B": [3.63, 4.88], "B–Al": [1.97, 1.98], "B–Ru": [2.02, 2.04], "Al–Al": [2.54, 2.94], "Al–Ru": [2.38, 2.56], "Ru–Ru": [2.85, 2.93]}}, "the first cell": {"vectors, Å": [[-0.002, -11.945, 5.997], [3.006, -5.974, -11.998], [15.055, 2.991, 3.003]], "atoms, Å": [["B", 13.56, -2.97, 4.51], ["B", 3.02, -10.44, -1.52], ["B", 7.49, -10.46, 5.99], ["B", 4.54, -16.41, -5.97], ["B", 11.98, -10.44, 4.52], ["B", 6.02, -4.49, -7.5], ["Al", 4.52, -10.45, -7.48], ["Al", 4.47, -16.43, -3.99], ["Al", 4.52, -13.45, -4.49], ["Al", 4.52, -13.44, -1.5], ["Al", 4.55, -10.47, -4.51], ["Al", 5.0, -10.46, -1.54], ["Al", 4.55, -10.44, 1.41], ["Al", 4.51, -10.44, 4.42], ["Al", 4.51, -7.46, -7.43], ["Al", 4.52, -7.47, -4.49], ["Al", 4.54, -7.45, -1.52], ["Al", 4.51, -7.39, 1.42], ["Al", 4.5, -7.45, 4.47], ["Al", 4.03, -4.48, -7.38], ["Al", 4.47, -4.49, -4.49], ["Al", 4.5, -4.47, -1.5], ["Al", 4.5, -4.46, 1.49], ["Al", 7.51, -10.46, -7.49], ["Al", 4.51, -13.5, 1.44], ["Al", 4.51, -1.5, -1.51], ["Al", 4.54, -1.51, 1.51], ["Al", 7.57, -16.43, -4.46], ["Al", 7.57, -13.45, -4.53], ["Al", 7.59, -13.43, -1.47], ["Al", 7.55, -10.47, -4.53], ["Al", 7.61, -10.46, -1.53], ["Al", 7.52, -10.45, 1.39], ["Al", 7.4, -10.45, 3.99], ["Al", 7.57, -7.51, -7.44], ["Al", 7.57, -7.45, -4.51], ["Al", 7.55, -7.43, -1.53], ["Al", 7.52, -7.39, 1.45], ["Al", 7.5, -7.45, 4.46], ["Al", 10.53, -13.41, -4.49], ["Al", 8.01, -4.49, -7.45], ["Al", 7.57, -4.48, -4.49], ["Al", 7.53, -4.46, -1.51], ["Al", 7.53, -4.46, 1.49], ["Al", 7.54, -4.49, 4.5], ["Al", 7.52, -13.5, 1.48], ["Al", 7.5, -1.51, -1.52], ["Al", 7.53, -1.54, 1.54], ["Al", 10.57, -7.5, -7.46], ["Al", 10.59, -4.49, -10.02], ["Al", 10.57, -13.41, -1.48], ["Al", 10.55, -10.46, -4.51], ["Al", 10.54, -10.45, -1.51], ["Al", 10.51, -10.45, 1.48], ["Al", 10.01, -10.45, 4.45], ["Al", 10.58, -7.5, -4.48], ["Al", 10.54, -7.47, -1.51], ["Al", 10.51, -7.47, 1.43], ["Al", 10.47, -7.49, 4.49], ["Al", 13.51, -13.45, -4.47], ["Al", 10.64, -4.49, -7.4], ["Al", 10.58, -4.47, -4.46], ["Al", 10.54, -4.45, -1.49], ["Al", 10.53, -4.47, 1.49], ["Al", 10.53, -4.52, 4.51], ["Al", 10.59, -1.49, -4.49], ["Al", 10.5, -1.48, -1.48], ["Al", 10.53, -1.5, 1.52], ["Al", 13.59, -7.47, -7.46], ["Al", 10.49, 1.52, 1.53], ["Al", 13.58, -13.41, -1.47], ["Al", 13.55, -10.47, -4.5], ["Al", 13.53, -10.48, -1.54], ["Al", 13.53, -10.46, 1.51], ["Al", 13.96, -10.52, 4.53], ["Al", 13.55, -7.48, -4.48], ["Al", 13.51, -7.48, -1.52], ["Al", 13.46, -7.49, 1.48], ["Al", 13.53, -7.54, 4.5], ["Al", 13.56, -7.47, 7.5], ["Al", 13.56, -4.46, -7.47], ["Al", 13.53, -4.45, -4.45], ["Al", 13.5, -4.44, -1.49], ["Al", 13.5, -4.48, 1.51], ["Al", 13.43, -4.93, 4.49], ["Al", 16.56, -10.48, -4.5], ["Al", 13.54, -1.48, -4.47], ["Al", 13.56, -1.48, -1.46], ["Al", 13.54, -1.45, 1.53], ["Al", 13.57, -1.0, 4.5], ["Al", 13.56, 1.52, 1.5], ["Al", 16.53, -4.4, -7.51], ["Al", 16.54, -13.43, -1.48], ["Al", 16.54, -10.44, -1.53], ["Al", 16.5, -10.41, 1.51], ["Al", 1.52, -13.42, 1.51], ["Al", 16.56, -7.44, -4.48], ["Al", 16.53, -7.48, -1.51], ["Al", 16.1, -7.47, 1.41], ["Al", 1.49, -10.45, 1.41], ["Al", 1.6, -10.44, 4.05], ["Al", 16.52, -4.5, -4.43], ["Al", 16.51, -4.5, -1.46], ["Al", 1.46, -7.47, -1.51], ["Al", 1.48, -7.46, 1.47], ["Al", 4.52, -13.45, -7.53], ["Al", 16.48, -1.52, -4.48], ["Al", 1.49, -4.5, -4.46], ["Al", 1.54, -4.49, -1.47], ["Al", 1.51, -4.43, 1.5], ["Al", 1.57, -1.44, -1.53], ["Al", 4.54, -7.44, -10.46], ["Ru", 15.01, -2.96, 5.95], ["Ru", 3.09, -17.85, -5.98], ["Ru", 3.07, -14.98, -5.99], ["Ru", 2.92, -14.84, -2.97], ["Ru", 3.01, -11.97, -6.01], ["Ru", 3.01, -11.9, -2.98], ["Ru", 3.02, -11.9, -0.08], ["Ru", 3.08, -11.97, 2.89], ["Ru", 3.05, -8.9, -8.93], ["Ru", 3.01, -8.97, -5.96], ["Ru", 3.01, -9.0, -2.98], ["Ru", 3.01, -8.99, -0.08], ["Ru", 3.06, -8.9, 2.88], ["Ru", 2.92, -6.04, -8.95], ["Ru", 2.93, -6.04, -5.91], ["Ru", 3.0, -6.0, -2.98], ["Ru", 2.98, -5.97, -0.02], ["Ru", 2.98, -5.96, 2.97], ["Ru", 2.92, -2.93, -5.95], ["Ru", 3.01, -2.99, -3.0], ["Ru", 3.02, -2.94, 0.01], ["Ru", 3.01, 0.06, 0.03], ["Ru", 6.0, -14.98, -5.99], ["Ru", 6.1, -14.94, -2.92], ["Ru", 6.02, -11.98, -6.01], ["Ru", 6.09, -12.02, -3.05], ["Ru", 6.07, -12.01, 0.0], ["Ru", 5.95, -12.01, 2.9], ["Ru", 6.02, -8.93, -8.97], ["Ru", 6.03, -8.96, -5.98], ["Ru", 6.1, -8.91, -3.06], ["Ru", 6.07, -8.89, -0.01], ["Ru", 5.95, -8.88, 2.89], ["Ru", 6.04, -9.0, 5.96], ["Ru", 6.1, -5.98, -8.9], ["Ru", 6.03, -5.93, -6.02], ["Ru", 6.03, -5.96, -3.02], ["Ru", 6.02, -5.93, -0.03], ["Ru", 6.01, -5.95, 2.98], ["Ru", 6.02, -3.05, -6.04], ["Ru", 6.01, -3.0, -3.02], ["Ru", 6.02, -2.97, -0.01], ["Ru", 6.03, -3.01, 3.02], ["Ru", 6.04, 0.04, -0.01], ["Ru", 9.06, -14.85, -2.99], ["Ru", 9.03, -11.96, -6.03], ["Ru", 9.05, -11.94, -3.01], ["Ru", 9.06, -11.95, 0.0], ["Ru", 8.99, -12.02, 2.91], ["Ru", 9.06, -8.98, -5.99], ["Ru", 9.05, -8.96, -3.02], ["Ru", 9.03, -8.95, -0.04], ["Ru", 8.98, -8.89, 2.89], ["Ru", 8.91, -8.97, 6.06], ["Ru", 9.06, -6.07, -8.97], ["Ru", 9.12, -6.02, -5.93], ["Ru", 9.06, -5.96, -3.0], ["Ru", 9.03, -5.94, -0.03], ["Ru", 9.02, -5.97, 2.98], ["Ru", 9.11, -2.95, -5.94], ["Ru", 9.04, -2.98, -2.99], ["Ru", 9.02, -2.96, 0.0], ["Ru", 9.07, -3.0, 3.02], ["Ru", 8.93, 0.01, 0.07], ["Ru", 12.09, -14.88, -2.92], ["Ru", 12.03, -11.97, -6.0], ["Ru", 12.04, -11.94, -3.0], ["Ru", 12.05, -11.93, 0.02], ["Ru", 12.02, -11.9, 3.06], ["Ru", 12.08, -8.98, -5.99], ["Ru", 12.05, -8.98, -3.01], ["Ru", 12.03, -8.98, 0.0], ["Ru", 11.98, -9.02, 3.04], ["Ru", 11.99, -9.0, 5.97], ["Ru", 12.1, -6.03, -8.92], ["Ru", 12.08, -5.98, -5.96], ["Ru", 12.04, -5.97, -2.99], ["Ru", 12.02, -5.97, -0.01], ["Ru", 11.95, -6.05, 2.95], ["Ru", 11.98, -6.07, 6.05], ["Ru", 12.08, -2.96, -5.97], ["Ru", 12.04, -2.95, -2.96], ["Ru", 12.03, -2.94, 0.03], ["Ru", 12.09, -2.98, 3.06], ["Ru", 12.01, 0.05, -0.02], ["Ru", 12.01, 0.07, 2.95], ["Ru", 15.06, -14.91, -3.01], ["Ru", 15.07, -11.95, -3.01], ["Ru", 15.04, -11.93, 0.01], ["Ru", 15.08, -11.99, 2.98], ["Ru", 15.11, -8.97, -6.03], ["Ru", 15.05, -8.97, -3.03], ["Ru", 14.97, -9.01, -0.07], ["Ru", 15.02, -8.97, 2.99], ["Ru", 15.06, -8.95, 6.0], ["Ru", 15.01, -5.92, -5.93], ["Ru", 15.03, -5.98, -2.97], ["Ru", 14.96, -5.93, -0.05], ["Ru", 15.02, -5.97, 2.98], ["Ru", 15.05, -5.97, 5.98], ["Ru", 15.04, -2.98, -5.97], ["Ru", 15.03, -2.98, -2.96], ["Ru", 15.03, -2.98, 0.05], ["Ru", 15.0, -2.96, 3.05], ["Ru", 15.11, -0.04, 0.08], ["Ru", 15.12, 0.1, 2.96]]}, "run_times": ["relaxations with the learned potential PET-MAD, and not DFT, 5 runs (55 to 218 atoms): 23 to 36 s each on 4 vCPUs (AMD EPYC).", "PBEsol relaxation, in VASP, 4 runs (212 to 218 atoms): 862 to 2,954 s each on 32 vCPUs (AMD EPYC, Intel Xeon).", "r²SCAN single point with optical matrix elements, in VASP, 6 runs (212 to 218 atoms): 1,491 to 2,667 s each on 32 vCPUs (AMD EPYC, Intel Xeon).", "PBEsol single point with optical matrix elements, in VASP, 6 runs (212 to 218 atoms): 1,255 to 2,379 s each on 32 vCPUs (AMD EPYC, Intel Xeon).", "LDA single point with optical matrix elements, in VASP, 6 runs (212 to 218 atoms): 1,109 to 2,720 s each on 32 vCPUs (AMD EPYC)."]}